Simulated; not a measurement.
{"formula": "Pr2Fe17", "space_group": "R-3m", "property": "orbital make-up of the electronic states", "method": {"name": "r²SCAN, with Löwdin's projections of the states", "program": "our DFT code", "known_error": "In our tests on 61 crystals, our DFT code and VASP agreed within 0.05 eV on a centre and 1 point on a share nine times in ten, but another choice of orbitals often changes a share by 10 to 60% of itself, and typically moves a centre by 0.1 eV, or by 0.3 for an early metal's d and 0.7 for a metal's p."}, "notes": ["Our DFT code projects the states on free atoms' orbitals, made orthogonal by Löwdin's method, and our own script averages over energy, so counts and shares are approximate.", "A shell's centre is the mean energy of the middle 80% of its filled states, over all its element's atoms, and its marks are the means around their 10% and 90% points. Its count includes its share of the bonds, so a formally empty shell has one too.", "Energies are from the Fermi level, and states are counted down to −12 eV, or −17 for Pr 5d. A shell may have gaps between its marks, so its centre is a mean and needn't be a level. Weight in a distant band can pull a mark far out, and the centre too.", "Densities of states are of both spins, and are converged to about 5%, except beside narrow peaks and in dips. Those at the Fermi level are averaged over about 0.1 eV, so beside a steep edge they take in its tail.", "The rest of the states lies in shells that aren't named, such as most elements' outer s, or in no orbital, as between the atoms. Most metals' empty p shells aren't projected on, so their neighbours' counts and shares take in part of that weight.", "The d shell of Pr is wide enough to take in part of the neighbours' states, so its weight in the filled states and at the Fermi level can be too high.", "The remaining notes are on the crystal's structure and ground state.", "Pr is calculated as trivalent, with its 4f electrons held in the core, so their moment and levels are left out. Its PAW file is pslibrary's, regenerated with an added f projector that was set by agreement with VASP.", "r²SCAN puts the magnetic metals Cr, Fe and Co too low in energy beside many of their compounds, so one that has been made can seem unstable, most of all where that element is among its competing phases.", "r²SCAN can give a metal moments that are too large, or that the real one lacks, and can choose the wrong order."], "structure": {"cell": {"a": 8.63, "c": 12.61}, "sites": [["Pr", "6c", 0, 0, 0.3394], ["Fe", "6c", 0, 0, 0.0952], ["Fe", "9d", 0.5, 0, 0.5], ["Fe", "18f", 0.2867, 0, 0], ["Fe", "18h", 0.1647, 0.8353, 0.1758]], "relaxed_in": "r²SCAN", "starting_structure": "a measured one from the Crystallography Open Database"}, "values": {"filled_shells": {"Pr 5d": {"electrons_per_atom": 2.7, "centre_eV": -2.3, "lower_mark_eV": -4.7, "upper_mark_eV": -0.6}, "Fe 3d": {"electrons_per_atom": 6.7, "centre_eV": -2.51, "lower_mark_eV": -4.4, "upper_mark_eV": -0.8}}, "states_at_the_fermi_level_per_eV_per_atom": 0.68, "mean_states_per_eV_per_atom_in_ranges_from_the_fermi_level": {"−1.5 to 0 eV": 1.29, "−0.3 to 0 eV": 0.59, "0 to 0.3 eV": 0.67, "0 to 1.5 eV": 0.77}, "shares_at_the_fermi_level_percent": {"Fe 3d": 71, "Pr 5d": 8, "the rest": 20}, "states_at_the_fermi_level_per_eV_per_atom_of_its_element": {"Pr 5d": 0.53, "Fe 3d": 0.54}}, "ground_state": {"method": "r²SCAN", "program": "our DFT code", "energy_above_hull_meV_per_atom": 69, "magnetic_order_without_4f_moments": "ferromagnetic"}, "notes_on_the_results": {"notes": ["Within 1.5 eV of the Fermi level the density of states, per eV and atom and averaged over about 0.1 eV, is highest (2.00) at −1.15 eV. Within 1.5 eV of the Fermi level it is lowest (0.56) at −0.15 eV."]}, "run_times": {"this_property": ["Our DFT code, r²SCAN single point with density of states (19 atoms, 6×6×6 k-mesh, 10×10×10 k-mesh for the density of states, spin-polarised): 1.7 min on 16 vCPUs (AMD EPYC)."]}}